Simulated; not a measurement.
{"formula": "Ba5Sb2P", "space_group": "C2/c", "property": "plasma frequency and Fermi velocity", "method": {"name": "r²SCAN+rVV10", "program": "The DFT code and BoltzTraP2 26.3.1", "known_error": "In our tests on 28 metals, its plasma frequencies missed the measured ones by 13% in the median and were mostly too high, most of all in the magnets Fe and FeSn, at 1.7 and 2.6 times the measured."}, "notes": ["BoltzTraP2 interpolated the bands from 248 irreducible k-points. The sums over the Fermi surface are at 300 K, without spin–orbit coupling. The plasma frequency is Drude's, unscreened. All electrons are taken to have one mean free path λ, which isn't calculated. Correlations that make electrons heavier are left out.", "These are the figures of the magnetic order that is given, and can change much with that order."], "caution": "Some of these results are doubtful; see the notes after them.", "values": {"plasma_frequency_eV": 0.17, "rms_fermi_velocity_1e5_m_per_s": 1.62, "resistivity_times_mean_free_path_1e-16_ohm_m2": null, "lowest_plasma_frequency_eV": 0.14, "highest_plasma_frequency_eV": 0.2, "resistivity_times_mean_free_path_along_best_axis_1e-16_ohm_m2": null, "resistivity_times_mean_free_path_along_worst_axis_1e-16_ohm_m2": null, "spin_polarisation_of_current_percent": -72}, "structure": {"cell": {"a": 18.537, "b": 8.064, "c": 9.104, "beta": 93.71}, "sites": [["Ba", "4e", 0, 0.0761, 0.25], ["Ba", "8f", 0.0895, 0.3755, 0.925], ["Ba", "8f", 0.2212, 0.0698, 0.3093], ["Sb", "8f", 0.102, 0.2138, 0.5683], ["P", "4c", 0.25, 0.25, 0]], "relaxed_in": "r²SCAN+rVV10", "starting_structure": "a calculated one from the Alexandria database"}, "ground_state": {"method": "r²SCAN+rVV10", "program": "dft", "energy_above_hull_meV_per_atom": 59, "magnetic_order": "ferromagnetic", "kind_of_order_is_decided_in_this_method": false}, "notes_on_the_results": {"notes": ["The plasma frequency is 0.20 eV at 22° from [10−1], 0.18 along b and 0.14 at 16° from [101], with a root mean square of 0.17.", "The resistivity times λ is 2700 × 10⁻¹⁶ Ω m² at 17° from [10−1], 3200 along b and 4800 at 21° from [101], with a harmonic mean of 3400. A product of over 999 isn't given as a value, since it is only rough, and the k-mesh's noise can make it far too low.", "The mean plasma frequency is 0.06 eV for the majority spin and 0.16 eV for the minority spin, which add in squares. In these sums the two spins have 0.01 and 0.01 states per eV and atom, with root-mean-square velocities of 0.74 and 2.59 × 10⁵ m/s. With one relaxation time, the current's spin polarisation is 72%, in favour of the minority spin.", "A plasma frequency under 0.2 eV may be mostly the k-mesh's noise.", "In this method it has few carriers, whose number rests on a slight overlap of the bands, so these figures are only rough.", "The remaining notes are on the crystal's structure and ground state.", "The crystal lies 59 meV per atom above another structure of this formula, one built by analogy with a form of Sr₅Sb₂P, in space group Pnma.", "The magnetic order is undecided, since a rougher run with opposed spins, which are slight within the atomic spheres, ended near or below parallel spins and wasn't followed up. DFT often gives a metal weak moments that the real one lacks, so this one's may not be real.", "The ground state's bands, in r²SCAN+rVV10, touch or overlap only slightly, and that functional can close a real gap."]}, "run_times": {"this_property": ["r²SCAN+rVV10 single point with band energies, 5 runs (16 atoms, 144 k-points, spin-polarised): from 57 s (bands at 37 k-points) to 2.6 min (bands at 320 k-points) on 16 vCPUs (AMD EPYC), summing to 8.7 min.", "BoltzTraP2, band interpolation and Boltzmann transport, 3 runs (16 atoms, 6 bands): from 3 s (37 irreducible k-points) to 3 s (248 irreducible k-points) on 4 vCPUs (AMD EPYC), summing to 9 s.", "Together these used 2.3 vCPU-hours."]}}